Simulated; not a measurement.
{"formula": "CsKZrS3", "space_group": "C2/c", "property": "point defect", "of": {"defect": "F on S's site", "site": ["S", "4e", 0, 0.792, 0.25]}, "method": {"name": "HSE06 supercell at one k-point, with the atoms held where r²SCAN+rVV10 left them after a search in PBEsol, and corrected for its size", "program": "VASP 6.6.1, with our DFT code for the band gap and the permittivities, and pydefect 0.10.1 for the correction"}, "notes": ["Only the nearest neighbours are listed, so longer bonds may be left out.", "The remaining notes are on the crystal's structure and ground state.", "The gap in r²SCAN+rVV10 is typically 20 to 30% too narrow, by our tests."], "caution": "Some of these results are doubtful; see the notes after them.", "structure": {"cell": {"a": 7.427, "b": 14.812, "c": 6.937, "beta": 102.75}, "sites": [["Cs", "4e", 0, 0.2561, 0.25], ["K", "4e", 0, 0.5879, 0.25], ["Zr", "4e", 0, 0.9522, 0.25], ["S", "4e", 0, 0.792, 0.25], ["S", "8f", 0.2179, 0.0408, 0.5029]], "relaxed_in": "r²SCAN+rVV10", "starting_structure": "a calculated one from the Alexandria database"}, "values": {"host_band_gap_eV": 3.0, "stable_charges": [1, 0], "further_charges_may_be_stable": true, "transition_levels": [{"charges": "+1/0", "above_valence_band_eV": null, "below_conduction_band_eV": null}]}, "ground_state": {"method": "r²SCAN+rVV10", "program": "our DFT code", "energy_above_hull_meV_per_atom": 22, "magnetic_order": "none"}, "notes_on_the_results": {"notes": ["Charges from +1 to −1 were calculated, in a supercell of 48 atoms whose images lie 11.3 Å apart. There, at one mean-value k-point, away from Γ, VASP relaxed ten defect structures with PBEsol, and then, with r²SCAN+rVV10, the best at each charge that the defect held. A relaxation stops, often at its first step in the second functional, once it is predicted to gain under 4 meV more in the first or 8 meV in the second, and that gain is counted. One that runs out of steps may have up to 50 meV left. The size correction (after Kumagai and Oba) uses a static permittivity of 7.5 to 14.9 by axis. Of two sites it is on the one that is lowest at a charge of +1, by 0.43 eV in PBEsol. Its other charges were started only there, and on another site its levels may differ.", "VASP then ran HSE06 on two of the defect's structures and on the perfect cell, with the atoms held. Those are the states that were stable in r²SCAN or might become so, and the hybrid hasn't tested any other charge. The valence-band top is the perfect cell's highest level, moved by r²SCAN's step from its k-point to the true top, and the gap of 3.0 eV is HSE06's by our DFT code.", "As the Fermi level rises through the gap, the defect's charge goes from +1 to 0. (+1/0) isn't settled: at a charge of 0, the study in r²SCAN, with self-interaction taken out, traps its electron, and the hybrid binds it less than that study does, and by under 0.6 eV if at all, on a structure from that study. It isn't known whether the defect can turn negative.", "Counting from the valence-band top, the study from r²SCAN+rVV10's energies, in the same gap, has (+1/0) at 2.19 eV. That study's energy at a charge of 0 isn't plain r²SCAN's, whose self-interaction tends to spread a carrier. The trapped electron's energy is taken from its orbital, as calculated in the same structure without that carrier.", "At a charge of +1, it has 1 Zr at 2.01 Å and 1 K at 2.96 Å, where S had 1 Zr at 2.37 Å and 1 K at 3.02 Å, and lies 0.3 Å off the site.", "With self-interaction taken out, the study in r²SCAN traps an electron 0.81 eV from the conduction-band bottom, at a charge of 0. Methods can differ by half an eV or more on such a carrier, even on one structure.", "At a charge of −1 the extra electrons spread widely from each of the search's usual starting structures that settled in PBEsol, whose conduction band lies too low. A DX centre isn't ruled out.", "These further numbers aren't settled. A state at a charge of 0 isn't counted, since a carrier is bound less than in r²SCAN with its self-interaction taken out. If it is counted, then by HSE06's own states, at +1 and 0, (+1/0) lies 0.44 eV below the conduction-band bottom.", "No starting structure put a second electron into the first one's distortion, so a state with two may lie lower than any here, which would deepen its level or add one.", "HSE06 often makes so wide a gap too narrow, by a few tenths of an eV or, in the widest, by over 2 eV, so levels may lie further from one edge or both than is given, and one just inside the true gap may be missed."], "on_the_method": {"known_error": "Twenty donors' levels were 0.13 eV from measured ones on average, but the eight deeper than 0.1 eV were 0.3 off and the worst 1.2."}}, "run_times": {"this_property": ["Our DFT code, r²SCAN single point, 2 runs (12 atoms): 10 s (24 k-points) and 27 s (120 k-points) on 4 vCPUs (Intel Xeon).", "Our DFT code, r²SCAN single point with band energies (12 atoms, 24 k-points, bands at 82 k-points): 7 s on 16 vCPUs (AMD EPYC).", "Our DFT code, r²SCAN single point with band energies, 2 runs (12 atoms): 17 s (60 k-points, bands at 4 k-points) and 24 s (24 k-points, bands at 40 k-points) on 4 vCPUs (Intel Xeon).", "Our DFT code, HSE06 single point with band energies (12 atoms, 24 k-points, bands at 2 k-points): 57 s on 16 vCPUs (AMD EPYC).", "Our DFT code, r²SCAN DFPT Γ-point phonons, permittivity and Born charges with their ground state (12 atoms, 45 k-points, further k-points of its own for the field's response): 44 s on 16 vCPUs (AMD EPYC).", "pydefect, finite-size charge corrections, 13 runs: 2 to 4 s each on 4 vCPUs (AMD EPYC), summing to 29 s.", "Its runs, timed or not, include those on the perfect crystal, and the semilocal search for the defect's structures."]}}